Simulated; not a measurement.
{"formula": "BaSr5S6", "space_group": "C2/m", "property": "Seebeck coefficient against doping and temperature", "of": {"carriers": "electrons"}, "method": {"name": "Boltzmann equation at a constant relaxation time, on r²SCAN's bands with spin–orbit coupling and without rVV10", "program": "The DFT code and BoltzTraP2 26.3.1", "known_error": "In our only tests with gaps over 1 eV in r²SCAN, on three oxides and TiCoSb, whose gaps reach 2.2 eV, it fell short of all 14 measured coefficients, typically by a third."}, "notes": ["BoltzTraP2 interpolated the bands from 423 k-points that symmetry leaves distinct, and misses further points near the edges by about 2 meV.", "Each mass is that of one parabolic band with as many electrons and the same conductivity or Seebeck coefficient.", "The values without an axis are for grains of all orientations side by side. In so low a symmetry the axes are the conductivity's principal ones, which are found anew at each doping and temperature.", "While one sign of carrier conducts, the coefficient depends on how the relaxation time changes with energy, and not on its length. The second set of values has scattering in proportion to the density of states, which in doped crystals missed measurements by more, nearly always falling short, and sometimes had the wrong sign.", "The highest power factor is sought among the dopings of 10¹⁷ to 10²¹ per cm³ that give the coefficient the carriers' own sign, and leave the Fermi level within 0.5 eV of the gap.", "Doping only moves the Fermi level in the static crystal's bands, which is crude at 10²¹ per cm³. Phonon drag and polarons are left out, and whether the crystal can be so doped or so heated isn't calculated.", "The remaining notes are on the crystal's structure and ground state.", "The gap in r²SCAN+rVV10 is typically 20 to 30% too narrow, by our tests."], "values": {"net_doping_per_cm3": [1e+18, 1e+19, 1e+20, 1e+21], "seebeck_coefficient_microvolt_per_K": {"300 K": [-499, -303, -127, -30], "600 K": [-588, -391, -201, -58], "900 K": [-639, -442, -248, -86]}, "seebeck_coefficient_with_scattering_by_density_of_states_microvolt_per_K": {"300 K": [-450, -257, -94, -17], "600 K": [-542, -345, -160, -35], "900 K": [-593, -396, -205, -55]}, "seebeck_coefficient_by_axis_microvolt_per_K": {"best conducting": {"300 K": [-499, -303, -127, -29], "600 K": [-590, -392, -202, -63], "900 K": [-642, -445, -251, -93]}, "second": {"300 K": [-499, -304, -127, -32], "600 K": [-589, -392, -202, -55], "900 K": [-640, -442, -248, -79]}, "third": {"300 K": [-499, -303, -127, -28], "600 K": [-586, -389, -198, -56], "900 K": [-635, -437, -243, -84]}}, "conductivity_over_relaxation_time_1e18_per_ohm_m_s": {"300 K": [0.065, 0.65, 6.5, 58], "600 K": [0.064, 0.64, 6.3, 57], "900 K": [0.062, 0.62, 6.2, 56]}, "conductivity_over_relaxation_time_by_axis_1e18_per_ohm_m_s": {"best conducting": {"300 K": [0.066, 0.66, 6.5, 63], "600 K": [0.064, 0.64, 6.4, 61], "900 K": [0.063, 0.63, 6.3, 60]}, "second": {"300 K": [0.065, 0.65, 6.5, 60], "600 K": [0.064, 0.64, 6.4, 59], "900 K": [0.063, 0.63, 6.2, 57]}, "third": {"300 K": [0.065, 0.65, 6.4, 52], "600 K": [0.063, 0.63, 6.2, 52], "900 K": [0.061, 0.61, 6.0, 52]}}, "fermi_level_above_the_conduction_band_bottom_eV": {"300 K": [-0.08, -0.02, 0.07, 0.33], "600 K": [-0.22, -0.1, 0.04, 0.33], "900 K": [-0.39, -0.21, -0.01, 0.32]}, "conductivity_mass_in_electron_masses": {"300 K": [0.43, 0.43, 0.44, 0.48], "600 K": [0.44, 0.44, 0.44, 0.49], "900 K": [0.45, 0.45, 0.46, 0.5]}, "seebeck_mass_in_electron_masses": {"300 K": [1.0, 1.0, 1.0, 0.99], "600 K": [1.0, 1.0, 1.0, 0.98], "900 K": [1.0, 1.0, 1.0, 1.0]}, "highest_power_factor_over_relaxation_time_1e10_W_per_m_K2_s": {"300 K": 10, "600 K": 28, "900 K": 48}, "doping_at_that_power_factor_per_cm3": {"300 K": 1e+20, "600 K": 2e+20, "900 K": 4e+20}, "seebeck_coefficient_at_that_power_factor_microvolt_per_K": {"300 K": -130, "600 K": -139, "900 K": -145}, "gap_of_these_bands_eV": 2.78}, "structure": {"cell": {"a": 7.451, "b": 12.905, "c": 7.448, "beta": 109.5}, "sites": [["Ba", "2a", 0, 0, 0], ["Sr", "2d", 0, 0.5, 0.5], ["Sr", "4g", 0, 0.3331, 0], ["Sr", "4h", 0, 0.1661, 0.5], ["S", "4i", 0.2568, 0, 0.7447], ["S", "8j", 0.2441, 0.329, 0.7456]], "relaxed_in": "r²SCAN+rVV10", "starting_structure": "a calculated one from the Alexandria database"}, "ground_state": {"method": "r²SCAN+rVV10", "program": "dft", "energy_above_hull_meV_per_atom": 11, "magnetic_order": "none"}, "notes_on_the_results": {"notes": ["The bands have a gap of 2.78 eV, against a gap of 2.82 eV without spin–orbit coupling.", "Within 0.3 eV of their bottom, the conduction bands have minima at the zone-boundary point k = (0, 1, 0) (one valley) and at the zone-boundary point k = (0.5, 0.5, −0.5) (2 valleys). Here k is in the reciprocal axes of the conventional cell. Valleys with a barrier of under 15 meV between them count as one."]}, "run_times": {"this_property": ["r²SCAN single point, 2 runs (12 atoms): 10 s (3×3×3 k-mesh) and 22 s (5×5×5 k-mesh) on 4 vCPUs (AMD EPYC).", "r²SCAN single point with band energies (12 atoms, 3×3×3 k-mesh, bands at 77 k-points): 11 s on 16 vCPUs (AMD EPYC).", "r²SCAN single point with band energies (12 atoms, 3×3×3 k-mesh, bands at 18 k-points): 19 s on 4 vCPUs (AMD EPYC).", "r²SCAN+SOC single point with band energies, 3 runs (12 atoms, 3×3×3 k-mesh): from 28 s (bands at 39 k-points) to 83 s (bands at 194 k-points) on 16 vCPUs (Intel Xeon), summing to 2.9 min.", "BoltzTraP2, band interpolation and Boltzmann transport (12 atoms, 16 bands, 423 irreducible k-points): 5 s on 4 vCPUs (AMD EPYC).", "BoltzTraP2, band interpolation and search for valleys (12 atoms, 16 bands, 423 irreducible k-points): 4 s on 4 vCPUs (AMD EPYC).", "Together these used 53 vCPU-minutes."]}}